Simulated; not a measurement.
{"formula": "Rb3KMn2Cl8", "space_group": "P-3m1", "property": "electric field gradients and quadrupole couplings", "method": {"name": "r²SCAN+U+rVV10 (U = 1.7 eV on Mn)", "program": "dft", "known_error": "In our tests on 74 crystals, none a known magnet or with a U, 83 quadrupole couplings lay typically 10% from the measured ones, but small ones can be far off, and in four salts with nearly degenerate d orbitals Fe's Mössbauer splittings were mostly 1.6 to 3 times too large."}, "notes": ["The gradients are for atoms at rest. Vzz is the tensor's principal value of largest size. A coupling is the size of eQVzz/h, for the isotope's tabulated quadrupole moment Q (Stone, IAEA, INDC(NDS)-0833, 2021). A site's number counts its element's sites in the structure's order.", "The gradients are those of the magnetic state, whose order, uneven filling of the orbitals or slight distortion can give a site a gradient or an asymmetry that the structure's symmetry forbids. Where it makes a site's atoms differ, the largest is given. An NQR line leaves out the hyperfine field of that order, which would split it.", "The remaining notes are on the crystal's structure and ground state.", "In our tests on five chlorides and bromides, the gap in r²SCAN with a U was up to 1.5 eV too narrow.", "r²SCAN+U+rVV10 can choose the wrong magnetic order, or give one to a crystal that really has none."], "caution": "The crystal's structure or ground state is in some doubt; see the notes after the results.", "values": {"sites": {"Rb1": {"Vzz_1e21_V_per_m2": -3.01, "asymmetry": 0.0, "isotope": "87Rb", "quadrupole_coupling_size_MHz": 9.72, "highest_NQR_line_MHz": 4.86}, "Rb2": {"Vzz_1e21_V_per_m2": -4.49, "asymmetry": 0.0, "isotope": "87Rb", "quadrupole_coupling_size_MHz": 14.5, "highest_NQR_line_MHz": 7.25}, "K": {"Vzz_1e21_V_per_m2": -1.45, "asymmetry": 0.0, "isotope": "39K", "quadrupole_coupling_size_MHz": 2.11, "highest_NQR_line_MHz": 1.06}, "Mn": {"Vzz_1e21_V_per_m2": -3.7, "asymmetry": 0.0, "isotope": "55Mn", "quadrupole_coupling_size_MHz": 29.5, "highest_NQR_line_MHz": 8.85}, "Cl1": {"Vzz_1e21_V_per_m2": 6.95, "asymmetry": 0.0, "Vzz_axis": "along c (towards a neighbouring Mn)", "isotope": "35Cl", "quadrupole_coupling_size_MHz": 13.7, "highest_NQR_line_MHz": 6.86}, "Cl2": {"Vzz_1e21_V_per_m2": 4.88, "asymmetry": 0.22, "Vzz_axis": "towards a neighbouring Mn", "isotope": "35Cl", "quadrupole_coupling_size_MHz": 9.64, "highest_NQR_line_MHz": 4.86}}}, "structure": {"cell": {"a": 7.461, "c": 9.326}, "sites": [["Rb", "1a", 0, 0, 0], ["Rb", "2d", "1/3", "2/3", 0.3975], ["K", "1b", 0, 0, 0.5], ["Mn", "2d", "1/3", "2/3", 0.8199], ["Cl", "2d", "1/3", "2/3", 0.0663], ["Cl", "6i", 0.1704, 0.8296, 0.7037]], "relaxed_in": "r²SCAN+U+rVV10 (U = 1.7 eV on Mn)", "starting_structure": "a calculated one from the Alexandria database"}, "ground_state": {"method": "r²SCAN+U+rVV10", "program": "dft", "energy_above_hull_meV_per_atom": 90, "magnetic_order": "antiferromagnetic", "kind_of_order_is_decided_in_this_method": false}, "notes_on_the_results": {"notes": ["By Löwdin's projections, Cl1's p orbital along the axis of Vzz holds 1.82 electrons, and the two across it 1.95 each on average; Cl2's p orbital along the axis of Vzz holds 1.85 electrons, and the two across it 1.94 each on average. These counts move charge from anions to cations, so they compare only between sites with like neighbours, and to about 0.03 electron. In our tests an imbalance of under 0.2 electron followed the gradient poorly.", "The remaining notes are on the crystal's structure and ground state.", "The magnetic order is undecided, since the lowest states are too close to rank with confidence.", "The gap depends on the order: in r²SCAN+U+rVV10 and on the same k-points, another state, with a net moment of 10.0 μB per formula unit, has a gap that is 0.08 eV narrower."]}, "run_times": {"this_property": ["r²SCAN+U+rVV10 single point with electric field gradients (14 atoms, 100 k-points, spin-polarised): 39 s on 16 vCPUs (Intel Xeon).", "r²SCAN+U+rVV10 single point (14 atoms, 100 k-points, spin-polarised): 53 s on 16 vCPUs (Intel Xeon).", "Together these used 25 vCPU-minutes."]}}